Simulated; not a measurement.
{"formula": "CdBr2", "space_group": "P6_3mc", "property": "Seebeck coefficient against doping and temperature", "of": {"carriers": "electrons"}, "method": {"name": "Boltzmann equation at a constant relaxation time, on r²SCAN's bands with spin–orbit coupling and without rVV10", "program": "The DFT code and BoltzTraP2 26.3.1", "known_error": "In our only tests with gaps over 1 eV in r²SCAN, on three oxides and TiCoSb, whose gaps reach 2.2 eV, it fell short of all 14 measured coefficients, typically by a third. Our checks add no k-points between the lines that a note describes, so a value can occasionally be off by several times what they show, above all where many bands cross near an edge, as in a supercell."}, "notes": ["Each mass is that of one parabolic band with as many electrons and the same conductivity or Seebeck coefficient.", "The values without an axis are for grains of all orientations side by side.", "While one sign of carrier conducts, the coefficient depends on how the relaxation time changes with energy, and not on its length. The second set of values has scattering in proportion to the density of states, which in doped crystals missed measurements by more, nearly always falling short, and sometimes had the wrong sign.", "Doping only moves the Fermi level in the static crystal's bands, which is crude at 10²¹ per cm³. Phonon drag and polarons are left out, and whether the crystal can be so doped or so heated isn't calculated.", "The remaining notes are on the crystal's structure and ground state.", "The gap of a halide in r²SCAN+rVV10 is typically 25 to 35% too narrow, by our tests."], "caution": "Some of these results are doubtful; see the notes after them.", "structure": {"cell": {"a": 3.98, "c": 12.567}, "sites": [["Cd", "2b", "1/3", "2/3", 0], ["Br", "2a", 0, 0, 0.1246], ["Br", "2b", "1/3", "2/3", 0.3753]], "relaxed_in": "r²SCAN+rVV10", "starting_structure": "a calculated one from the Materials Project"}, "values": {"net_doping_per_cm3": [1e+18, 1e+19, 1e+20, 1e+21], "seebeck_coefficient_microvolt_per_K": {"300 K": [-334, -153, -41, null], "600 K": [-425, -233, -82, null], "900 K": [-481, -286, -119, null]}, "seebeck_coefficient_with_scattering_by_density_of_states_microvolt_per_K": {"300 K": [-288, -114, -21, null], "600 K": [-375, -186, -45, null], "900 K": [-426, -232, -69, null]}, "seebeck_coefficient_by_axis_microvolt_per_K": {"a": {"300 K": [-335, -153, -42, null], "600 K": [-426, -234, -82, null], "900 K": [-481, -286, -120, null]}, "c": {"300 K": [-333, -152, -40, null], "600 K": [-425, -233, -81, null], "900 K": [-480, -286, -119, null]}}, "conductivity_over_relaxation_time_1e18_per_ohm_m_s": {"300 K": [0.095, 0.93, 8.3, null], "600 K": [0.09, 0.89, 8.0, null], "900 K": [0.086, 0.85, 7.8, null]}, "conductivity_over_relaxation_time_by_axis_1e18_per_ohm_m_s": {"a": {"300 K": [0.097, 0.96, 8.5, null], "600 K": [0.093, 0.92, 8.3, null], "900 K": [0.089, 0.88, 8.0, null]}, "c": {"300 K": [0.089, 0.87, 7.8, null], "600 K": [0.085, 0.83, 7.5, null], "900 K": [0.08, 0.79, 7.2, null]}}, "fermi_level_above_the_conduction_band_bottom_eV": {"300 K": [-0.03, 0.05, 0.25, null], "600 K": [-0.12, 0.01, 0.24, null], "900 K": [-0.24, -0.05, 0.22, null]}, "conductivity_mass_in_electron_masses": {"300 K": [0.3, 0.3, 0.34, null], "600 K": [0.31, 0.32, 0.35, null], "900 K": [0.33, 0.33, 0.36, null]}, "seebeck_mass_in_electron_masses": {"300 K": [0.29, 0.29, 0.3, null], "600 K": [0.29, 0.3, 0.31, null], "900 K": [0.3, 0.3, 0.32, null]}, "highest_power_factor_over_relaxation_time_1e10_W_per_m_K2_s": {"300 K": 2.2, "600 K": 6.0, "900 K": 13}, "doping_at_that_power_factor_per_cm3": {"300 K": 1e+19, "600 K": 4e+19, "900 K": 4e+20}, "seebeck_coefficient_at_that_power_factor_microvolt_per_K": {"300 K": -130, "600 K": -135, "900 K": -75}, "with_a_coefficient_of_at_least_100_microvolt_per_K": {"highest_power_factor_over_relaxation_time_1e10_W_per_m_K2_s": {"900 K": 11}, "doping_at_that_power_factor_per_cm3": {"900 K": 9e+19}, "seebeck_coefficient_at_that_power_factor_microvolt_per_K": {"900 K": -128}}, "gap_of_these_bands_eV": 3.35}, "ground_state": {"method": "r²SCAN+rVV10", "program": "dft", "energy_above_hull_meV_per_atom": 0, "magnetic_order": "none"}, "notes_on_the_results": {"notes": ["The bands have a gap of 3.35 eV, against a gap of 3.50 eV without spin–orbit coupling.", "The sums count the calculated bands' states within 1.2 eV of the band edges, with BoltzTraP2's limit on the Fermi function's argument (fd._FD_XMAX) set to 60. For the second set, our script finds the mean squared velocity at each energy in bins of 0.005 meV, on up to eight randomly shifted k-meshes.", "BoltzTraP2 interpolated the bands from 224 k-points that symmetry leaves distinct, and misses further points near the edges by about 1 meV. The crystal's lattice planes lie up to 12.6 Å apart, so each k-point near a band edge was put on a line of 12 across the zone, at right angles to those planes. As a check, the sums were repeated with lines of half as many, and with a Fourier series that is smoother from one line to the next, each time with other random shifts. That changes the given tables of Seebeck coefficients and conductivities by 3% or less, with a coefficient's size taken as at least 86 μV/K and at most 500.", "A null Seebeck coefficient at one doping is where the Fermi level would lie over 0.5 eV beyond the gap, which wasn't calculated.", "The highest power factor is sought among the dopings of 10¹⁷ to 10²¹ per cm³ that give the coefficient the carriers' own sign, and leave the Fermi level within 0.5 eV of the gap. At 900 K it is still rising at one of those limits. At 900 K its coefficient is under 100 μV/K in size, so the carriers' own conduction of heat would leave a poor thermoelectric."]}, "run_times": {"this_property": ["r²SCAN single point, 2 runs (6 atoms): 6 s (72 k-points) and 8 s (300 k-points) on 4 vCPUs (AMD EPYC).", "r²SCAN single point with band energies, 2 runs (6 atoms, 72 k-points): 6 s (bands at 13 k-points) and 11 s (bands at 64 k-points) on 4 vCPUs (AMD EPYC).", "r²SCAN+SOC single point with band energies, 2 runs (6 atoms, 72 k-points): 17 s (bands at 13 k-points) and 23 s (bands at 28 k-points) on 4 vCPUs (Intel Xeon).", "r²SCAN+SOC single point with band energies (6 atoms, 72 k-points, bands at 65 k-points): 14 s on 16 vCPUs (Intel Xeon).", "r²SCAN+SOC single point with band energies (6 atoms, 72 k-points, bands at 152 k-points): 69 s on 4 vCPUs (Intel Xeon).", "BoltzTraP2, band interpolation and Boltzmann transport, 3 runs (6 atoms, 24 bands): from 40 s to 42 s (both of those: 224 irreducible k-points) on 4 vCPUs (AMD EPYC), summing to 2.0 min.", "Together these used 21 vCPU-minutes."]}}